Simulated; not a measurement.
{"formula": "NiIr2", "space_group": "C2/m", "property": "magnetic ground state among collinear orders", "method": {"name": "r²SCAN", "program": "dft", "known_error": "On metals of V to Ni other than oxides and halides in our tests, it told rightly whether a magnet has a net moment or is an antiferromagnet in 82 of 96, made strong magnets' net moments 14% too large on average, and gave moments to 13 of 22 that have no magnetic order. Its competing phases and elements may have used any of our builds. Put on one zero, their energies agreed within 0.13 meV per atom in nine of ten, but about one magnetic run in fifty ended in another state."}, "notes": ["The moments are spins alone, and a site's is that within a sphere whose radius is about 0.4 of its atom's shortest bond.", "A label such as Ir2 counts that element's sites, in the structure's order.", "The values with spin–orbit coupling rest on a further run, with no atom moved and the spins started along c. All the others leave it out.", "Plain r²SCAN's moments in the antiferromagnetic metals that we tested were about right where the measured ones are large, but 1 to 2 μB too high where those are about 2 μB or less. Plain r²SCAN also gives moments, small or large, to many metals that have no magnetic order."], "caution": "Some of these results are doubtful; see the notes after them.", "structure": {"cell": {"a": 9.675, "b": 2.704, "c": 6.29, "beta": 105.87}, "sites": [["Ni", "4i", 0.1924, 0, 0.1366], ["Ir", "4i", 0.1404, 0, 0.5332], ["Ir", "4i", 0.4715, 0, 0.1888]], "relaxed_in": "r²SCAN", "starting_structure": "a calculated one from the Alexandria database"}, "values": {"magnetic_order": "antiferromagnetic", "kind_of_order_is_decided_in_this_method": false, "net_moment_μB_per_formula_unit": 0.0, "site_moments_μB": {"Ni": [0.58, -0.58], "Ir2": [0.22, -0.22]}, "with_spin_orbit": {"sizes_of_spin_moments_μB": {"Ni": 0.49, "Ir": {"from": 0.01, "to": 0.19}}}, "without_it_on_the_same_k_points": {"sizes_of_spin_moments_μB": {"Ni": 0.59, "Ir": {"from": 0.0, "to": 0.24}}}, "list_of_orders": [{"order": "the ground state's order (spins opposed in none of the Ni–Ni pairs at 2.64 Å, none at 3.66 Å and all of the Ir2–Ir2 pairs at 3.80 Å)", "energy_meV_per_magnetic_atom": -3.7}, {"order": "parallel spins", "energy_meV_per_magnetic_atom": 0}, {"order": "spins opposed in all of the Ni–Ni pairs at 2.64 Å and none at 3.66 Å (0.5 μB on Ni and 0.1 μB on Ir)", "energy_meV_per_magnetic_atom": 2.8}]}, "ground_state": {"method": "r²SCAN", "program": "dft", "energy_above_hull_meV_per_atom": 78}, "notes_on_the_results": {"notes": ["By their coarse meshes of k-points, the list's energies can be several meV off.", "Another structure of this formula, one from Alexandria in space group Immm, lies 71 meV per atom below the crystal.", "The magnetic order is undecided, since the lowest states are too close to rank with confidence. One of them has a net moment of 0.8 μB per formula unit, and the values are for another. Spins are parallel out to 4.54 Å, and opposed in all of the Ni–Ni pairs at 4.60 Å and in none at 4.66 Å. The spins form (001) layers 1.6 to 4.4 Å apart, two up and two down.", "This is the lowest state found from 27 collinear starts. The list's distances and energies, per Ni, are from rougher runs with fewer k-points, on the structure relaxed from parallel spins. With the two compared states relaxed and with the full k-points, this state lies 2.9 meV per Ni below parallel spins. The list leaves out further states, from +5.7 up."]}}